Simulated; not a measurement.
{"formula": "Pt14AgSb", "space_group": "Cmmm", "property": "relaxed structure and formation energy", "method": {"name": "r²SCAN", "program": "our DFT code", "known_error": "On alloys and other crystals with few anions or none in our tests, it missed measured formation enthalpies by 0.05 eV per atom and volumes by 1.5% on average. Its competing phases and elements may have used any of our builds. Put on one zero, their energies agreed within 0.13 meV per atom in nine of ten, but about one magnetic run in fifty ended in another state."}, "notes": ["A learned potential took the relaxation's first steps, and DFT finished it. No distortion of lower symmetry was looked for, except any that an order of spins or orbitals brings, so the crystal may be unstable against one.", "The values with spin–orbit coupling rest on a further run, with no atom moved. All the others leave it out. In our tests on six compounds, our DFT code and VASP differed by 0.01 eV per atom on average in the coupling's effect on the formation energy.", "The hull is built from a list of measured and predicted phases of these elements, in the same method. Most of those were relaxed by a learned potential and then loosely by DFT, which in a few left the potential's cell as it was.", "In our tests the cohesive energies of 22 transition metals missed by 0.4 eV per atom on average, and a compound carries its elements' errors in proportion.", "The states at the Fermi level are averaged over about 0.1 eV.", "A label such as Pt1 counts that element's sites, in the structure's order.", "The formation energy is relative to fcc Pt, fcc Ag and rhombohedral Sb.", "Our list of phases has no other structure of this formula, so none was compared."], "values": {"formation_energy_eV_per_atom": -0.033, "energy_above_hull_meV_per_atom": 43, "cohesive_energy_eV_per_atom": 5.34, "band_gap_eV": 0.0, "states_at_fermi_level_per_eV_per_atom": 0.91, "unenhanced_sommerfeld_coefficient_mJ_per_K2_per_mol_of_atoms": 2.15, "density_g_per_cm3": 19.38, "volume_Å3_per_atom": 15.85, "magnetic_order": "none", "formation_energy_with_spin_orbit_eV_per_atom": -0.015, "band_gap_with_spin_orbit_eV": 0.0, "states_at_fermi_level_with_spin_orbit_per_eV_per_atom": 0.89, "dimensions_of_bonding": 3, "is_polar": false, "nearest_neighbours_Å": {"Pt–Pt": 2.72, "Ag–Sb": 2.75}, "neighbours": {"Pt1, Pt2, Pt3 and Pt5": "10 Pt at 2.75 to 2.78 Å", "Pt4": "6 Pt (2 at 2.75 and 4 at 2.78 Å), 2 Ag at 2.76 Å and 2 Sb at 2.76 Å", "Pt6": "8 Pt at 2.72 to 2.79 Å, 1 Sb at 2.77 Å and 1 Ag at 2.79 Å", "Ag": "2 Sb at 2.75 Å and 8 Pt (4 at 2.76 and 4 at 2.79 Å)", "Sb": "2 Ag at 2.75 Å and 8 Pt (4 at 2.76 and 4 at 2.77 Å)"}, "lowest_mixture_of_other_formulas": [{"formula": "Pt", "share_of_atoms": 0.656}, {"formula": "Pt5Sb2", "space_group": "Cmcm", "share_of_atoms": 0.219, "formation_energy_eV_per_atom": -0.302, "structure_is_by_analogy": true}, {"formula": "PtAg", "space_group": "R-3m", "share_of_atoms": 0.125, "formation_energy_eV_per_atom": -0.082, "structure_is_from": "the Materials Project"}], "energy_above_that_mixture_meV_per_atom": 43}, "structure": {"cell": {"a": 5.504, "b": 9.589, "c": 9.612}, "sites": [["Pt", "2a", 0, 0, 0], ["Pt", "2b", 0.5, 0, 0], ["Pt", "4e", 0.25, 0.25, 0], ["Pt", "4f", 0.25, 0.25, 0.5], ["Pt", "8n", 0, 0.2533, 0.2486], ["Pt", "8o", 0.2468, 0, 0.2491], ["Ag", "2c", 0.5, 0, 0.5], ["Sb", "2d", 0, 0, 0.5]], "relaxed_in": "r²SCAN", "before_relaxation": {"source": "a calculated one from the Alexandria database", "space_group": "Cmmm", "cell": {"a": 5.574, "b": 9.652, "c": 9.66}, "sites": [["Pt", "2a", 0, 0, 0], ["Pt", "2b", 0.5, 0, 0], ["Pt", "4e", 0.25, 0.25, 0], ["Pt", "4f", 0.25, 0.25, 0.5], ["Pt", "8n", 0, 0.2533, 0.2489], ["Pt", "8o", 0.2466, 0, 0.2488], ["Ag", "2c", 0.5, 0, 0.5], ["Sb", "2d", 0, 0, 0.5]]}}, "notes_on_the_results": {"notes": ["No lower state came from starting with parallel or opposed spins."]}, "run_times": {"relaxation_and_ground_state": ["The learned potential PET-MAD, first guess at the structure, which DFT may not use (16 atoms): 11 s on 4 vCPUs (Intel Xeon).", "Our DFT code, r²SCAN single point, 2 runs (16 atoms): 16 s (144 k-points, light settings) and 31 s (48 k-points, spin-polarised) on 4 vCPUs.", "Our DFT code, r²SCAN single point, 22 runs (16 atoms): from 10 s to 57 s (both of those: 144 k-points, spin-polarised, light settings) on 16 vCPUs (Intel Xeon), summing to 6.2 min.", "Our DFT code, r²SCAN relaxation (16 atoms, 180 k-points, 5 steps): 12 s on 16 vCPUs (Intel Xeon).", "Our DFT code, r²SCAN single point with band energies (16 atoms, 180 k-points, bands at 154 k-points): 24 s on 16 vCPUs (Intel Xeon).", "Our DFT code, r²SCAN single point with density of states (16 atoms, 81 k-points, 648-point k-mesh for the density of states): 23 s on 16 vCPUs (Intel Xeon).", "Our DFT code, r²SCAN+SOC single point with density of states (16 atoms, 81 k-points, 648-point k-mesh for the density of states): 52 s on 16 vCPUs (Intel Xeon).", "Together these used 2.2 vCPU-hours."]}}